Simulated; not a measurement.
{"formula": "MnB2S4O16", "space_group": "P2_1/c", "property": "altermagnetism and spin splitting", "method": {"name": "r²SCAN+U (U = 1.7 eV on Mn)", "program": "dft", "known_error": "Its classing of a given order agreed with a second analysis for all 137 antiferromagnets in our tests, and r²SCAN overstated the largest splitting by 40% in the one metal that we set against photoemission (Yang et al., arXiv:2405.12575)."}, "notes": ["These values belong to the calculated collinear order, which may well not be the real one, and another order would have others.", "In the calculated order, spins are opposed in all of the Mn–Mn pairs at 6.37 Å and in none at 7.94 Å. The real crystal's pattern can be another.", "The remaining notes are on the crystal's structure and ground state.", "In our tests on oxides of divalent Mn or Ni, the gap in r²SCAN with a U was mostly too narrow, by up to 1.8 eV.", "r²SCAN+U can choose the wrong magnetic order, or give one to a crystal that really has none."], "caution": "Some of these results are doubtful; see the notes after them.", "structure": {"cell": {"a": 8.148, "b": 7.937, "c": 9.979, "beta": 119.12}, "sites": [["Mn", "2a", 0, 0, 0], ["B", "4e", 0.2792, 0.025, 0.6395], ["S", "4e", 0.0415, 0.5866, 0.8552], ["S", "4e", 0.4384, 0.1696, 0.1509], ["O", "4e", 0.0411, 0.744, 0.9264], ["O", "4e", 0.0671, 0.5965, 0.723], ["O", "4e", 0.1395, 0.512, 0.1907], ["O", "4e", 0.1935, 0.0311, 0.4698], ["O", "4e", 0.2928, 0.042, 0.0824], ["O", "4e", 0.3589, 0.1869, 0.7051], ["O", "4e", 0.4144, 0.6103, 0.1889], ["O", "4e", 0.4798, 0.7262, 0.4381]], "relaxed_in": "r²SCAN+U (U = 1.7 eV on Mn)", "starting_structure": "a calculated one from the Open Quantum Materials Database"}, "values": {"is_altermagnet": true, "largest_spin_moment_within_a_sphere_μB": 4.29, "wave_type": "d", "mean_splitting_in_the_top_1_eV_of_filled_states_eV": 0.004, "mean_splitting_in_the_bottom_1_eV_of_empty_states_eV": 0.014, "largest_splitting_in_those_filled_states_eV": 0.022, "is_clearly_below_other_sorts_of_order": false, "best_other_order_less_best_altermagnet_meV_per_magnetic_atom": 0.0}, "ground_state": {"method": "r²SCAN+U", "program": "dft", "energy_above_hull_meV_per_atom": 0, "magnetic_order": "antiferromagnetic"}, "notes_on_the_results": {"notes": ["It is an altermagnet, of d-wave type. No translation or inversion takes one spin's atoms to the other's, but a twofold screw rotation does. So the two spins' bands are split, with a sign that changes across two surfaces through Γ. Of the orders that were searched, the best that isn't an altermagnet lies within 0.5 meV per Mn of it, which is too close to rank. That compares the best order of each sort on the structure and k-points of the search's rougher runs, and so leaves out what each gains by relaxing. The two oppose about the same shares of the near pairs of spins, so a list of orders by those shares may show them as one. An order that alternates from cell to cell is no altermagnet. For each of the 7 distinct ways to double the cell, the one that is most like this order was also run, with no atom moved from this order's own relaxed structure. The lowest of those, which alternates across the (100) planes, lies within 0.5 meV per Mn of it, which is too close to rank. The energy that is given for the best other order counts the lowest of the doubled cells too.", "The splittings leave out spin–orbit coupling, and are between each band and the same band of the other spin at its k-point. A mean splitting is over a mesh of 251 k-points that is skewed to keep off the planes where symmetry allows no splitting. The largest splitting found in the top 1 eV of the filled states is 0.022 eV, between −0.89 and −0.87 eV from the valence top, at a point near k = (0.21, 0.33, −0.27). Bands are paired in order of energy, which understates a splitting where they cross. Here k is in the reciprocal axes of the conventional cell."]}, "run_times": {"this_property": ["r²SCAN+U single point with band energies (46 atoms, 72 k-points, bands at 125 k-points, spin-polarised): 2.3 min on 16 vCPUs (AMD EPYC).", "r²SCAN+U single point, 8 runs (spin-polarised): from 36 s to 98 s (both of those: 92 atoms, 24 k-points) on 16 vCPUs (AMD EPYC), summing to 8.3 min.", "Together these used 2.8 vCPU-hours."]}}